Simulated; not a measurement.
{"formula": "CaCO3", "space_group": "Pnma", "property": "relaxed structure and ground state", "method": {"name": "r²SCAN+D3", "program": "dft", "in_general": "The crystal is relaxed with density functional theory in a plane-wave PAW code, using r²SCAN+D3, with spin. That is r²SCAN, a meta-GGA functional, with the D3(BJ) correction for dispersion forces. DFT starts from a learned potential's guess (PET-MAD or PET-OMat) where that lies near the starting structure, and from the starting structure too where the guess goes far. A few collinear magnetic orders are tried wherever a moment survives, and the relaxation keeps the starting symmetry unless such an order lowers it. All this is at 0 K, for perfectly ordered crystals, without zero-point energy, spin–orbit coupling or a Hubbard U. D3 adds an attraction between pairs of atoms, whose strength goes by their elements and their numbers of neighbours. It is used with Becke–Johnson damping and without its three-body term. D4 has one, but its pair terms differ too, since they depend on charges and have other fitted numbers. In the binding between layers, chains or molecules, that difference outweighed the triples in about half of 38 crystals that we compared. For some elements the pairs' strength can change abruptly with the number of neighbours, which put steps of up to 75 meV per atom in the energies of their measured crystals as we scaled the cells. Such steps turned up with Cr, Mn, Fe, Co, Ni, Ge, Mo, Tc, Ru, Pd, In, Sn, W, Re, Tl and Pb, though seldom with some of them."}, "structure": {"cell": {"a": 5.657, "b": 4.941, "c": 7.91}, "sites": [["Ca", "4c", 0.24, 0.25, 0.0848], ["C", "4c", 0.0878, 0.25, 0.7372], ["O", "4c", 0.099, 0.25, 0.5759], ["O", "8d", 0.0893, 0.0253, 0.8194]], "relaxed_in": "r²SCAN+D3", "starting_structure": "a measured one from the Crystallography Open Database", "before_relaxation": {"space_group": "Pnma", "cell": {"a": 5.743, "b": 4.962, "c": 7.969}, "sites": [["Ca", "4c", 0.2401, 0.25, 0.085], ["C", "4c", 0.0824, 0.25, 0.7381], ["O", "4c", 0.0945, 0.25, 0.5776], ["O", "8d", 0.0873, 0.025, 0.8199]]}}, "values": {"volume_Å3_per_atom": 11.06, "density_g_per_cm3": 3.01, "formation_energy_eV_per_atom": -2.469, "band_gap_eV": 4.89, "least_direct_gap_eV": 4.89, "magnetic_order": "none"}, "measured": ["Measured at an unlisted temperature: a = 5.743 Å, b = 4.962 Å and c = 7.969 Å (Caspi et al., Acta Crystallographica B, 2005; COD 2100187). The relaxed volume is 2.6% smaller. In the measured cell, the relaxed fractional coordinates put every atom within 0.04 Å of its measured place."], "notes_on_the_results": {"notes": ["Relaxed CaCO₃: space group Pnma, 20 atoms in the primitive cell, 11.06 Å³ per atom, 3.01 g/cm³", "Neighbours: Ca has 9 O at 2.40 to 2.63 Å. C has 3 O (1 at 1.28 and 2 at 1.29 Å). O1 has 1 C at 1.28 Å and 3 Ca (1 at 2.40 and 2 at 2.63 Å). O2 has 1 C at 1.29 Å and 3 Ca (1 at 2.43, 1 at 2.50 and 1 at 2.52 Å). The shortest Ca–C distance is 2.88 Å and Ca–Ca 3.85 Å.", "Formation energy: −2.469 eV per atom, from fcc Ca (space group Fm-3m), graphite (space group P6_3/mmc) and O₂ molecules.", "Magnetism: no moments survive from a start with parallel spins.", "Band gap (r²SCAN+D3): 4.89 eV, direct, at Γ. The valence bands are as high at a point near k = (0.4, 0, 0), to within 0.01 eV. Here k is in the reciprocal axes of the conventional cell."]}, "run_times": {"this_calculation": ["r²SCAN+D3 single point, 2 runs (20 atoms): 19 s (180 k-points) and 21 s (54 k-points, spin-polarised) on 4 vCPUs.", "r²SCAN+D3 relaxation (20 atoms, 54 k-points, 9 steps): 25 s on 16 vCPUs (AMD EPYC).", "r²SCAN+D3 single point with band energies (20 atoms, 54 k-points, bands at 72 k-points): 6 s on 16 vCPUs (AMD EPYC).", "r²SCAN+D3 single point with band energies (20 atoms, 54 k-points, bands at 11 k-points): 7 s on 4 vCPUs (AMD EPYC).", "s-dftd3, D3 dispersion energies at several volumes (20 atoms): 1 s on 4 vCPUs (Intel Xeon).", "Together these used 11 vCPU-minutes."]}}